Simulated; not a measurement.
{"formula": "TbBi", "space_group": "Fm-3m", "property": "Seebeck coefficient against doping and temperature", "of": {"carriers": "holes"}, "method": {"name": "Boltzmann equation at a constant relaxation time, on HSE06's bands without spin–orbit coupling, as our own script fitted them to its levels and r²SCAN's", "program": "Our DFT code and BoltzTraP2 26.3.1", "known_error": "In our tests on five undoped semimetals at 300 K, it had the wrong sign in two, and missed the measured coefficients by 8 to 79 μV/K, while it gave another, Fe₂VAl, a false gap of about 1 eV. In later tests with our DFT code on ScAs and WSi₂, whose bands overlap by over 1 eV, it had the right signs, and missed their small coefficients by up to 7 μV/K. Our only test on a doped crystal whose bands overlap by over 0.1 eV in r²SCAN was Cu₃SbSe₄, which is really a semiconductor, and there it missed measured coefficients by up to 370 μV/K. Those tests were with spin–orbit coupling."}, "notes": ["Each mass is that of one parabolic band with as many holes and the same conductivity or Seebeck coefficient. Those are of the holes alone, and count the undoped crystal's own among them.", "While one sign of carrier conducts, the coefficient depends on how the relaxation time changes with energy, and not on its length. The second set of values has scattering in proportion to the density of states, which in doped crystals missed measurements by more, nearly always falling short, and sometimes had the wrong sign. Among undoped semimetals it had the measured sign in CoSi, NbP, NbAs, TaAs and ScAs, but on r²SCAN's bands not in Fe₂VAl.", "Doping only moves the Fermi level in the static crystal's bands, which is crude at 10²¹ per cm³. Phonon drag and polarons are left out, and whether the crystal can be so doped or so heated isn't calculated.", "The remaining notes are on the crystal's structure and ground state.", "Tb is calculated as trivalent, with its 4f electrons held in the core, so their moment and levels are left out. Its PAW file is pslibrary's, regenerated with an added f projector that was set by agreement with VASP.", "The ground state's values with spin–orbit coupling are our DFT code's without it, plus the changes that VASP finds in r²SCAN, since our DFT code can't add it with our PAW files that hold 4f electrons in the core."], "caution": "Some of these results are doubtful; see the notes after them.", "structure": {"cell": {"a": 6.292}, "sites": [["Tb", "4a", 0, 0, 0], ["Bi", "4b", 0.5, 0.5, 0.5]], "relaxed_in": "r²SCAN+rVV10", "starting_structure": "a measured one from the Crystallography Open Database"}, "values": {"net_doping_per_cm3": [1e+18, 1e+19, 1e+20, 1e+21], "seebeck_coefficient_microvolt_per_K": {"300 K": [-5, -5, -4, 4], "600 K": [-9, -9, -8, 8], "900 K": [-13, -13, -11, 12]}, "seebeck_coefficient_with_scattering_by_density_of_states_microvolt_per_K": {"300 K": [-1, -1, -1, 2], "600 K": [-1, -1, -1, 2], "900 K": [-1, -1, -1, 0]}, "conductivity_over_relaxation_time_1e18_per_ohm_m_s": {"300 K": [120, 120, 110, 110], "600 K": [120, 120, 120, 110], "900 K": [120, 120, 120, 120]}, "undoped_seebeck_coefficient_microvolt_per_K": {"300 K": -5, "600 K": -9, "900 K": -13}, "undoped_seebeck_coefficient_with_scattering_by_density_of_states_microvolt_per_K": {"300 K": -1, "600 K": -1, "900 K": -1}, "undoped_conductivity_over_relaxation_time_1e18_per_ohm_m_s": {"300 K": 120, "600 K": 120, "900 K": 120}, "undoped_carriers_of_each_sign_per_cm3": {"300 K": 4.2e+20, "600 K": 4.3e+20, "900 K": 4.5e+20}, "fermi_level_below_the_valence_band_top_eV": {"300 K": [0.7, 0.71, 0.73, 1.02], "600 K": [0.71, 0.71, 0.74, 1.01], "900 K": [0.71, 0.71, 0.74, 1.01]}, "conductivity_mass_in_electron_masses": {"300 K": [0.2, 0.2, 0.21, 0.28], "600 K": [0.21, 0.21, 0.22, 0.28], "900 K": [0.22, 0.22, 0.22, 0.29]}, "seebeck_mass_in_electron_masses": {"300 K": [0.3, 0.3, 0.31, 0.4], "600 K": [0.31, 0.31, 0.32, 0.4], "900 K": [0.32, 0.32, 0.33, 0.41]}, "highest_power_factor_over_relaxation_time_1e10_W_per_m_K2_s": {"300 K": 0.17, "600 K": 0.79, "900 K": 1.8}, "doping_at_that_power_factor_per_cm3": {"300 K": 1e+21, "600 K": 1e+21, "900 K": 1e+21}, "seebeck_coefficient_at_that_power_factor_microvolt_per_K": {"300 K": 4, "600 K": 8, "900 K": 12}, "overlap_of_these_bands_eV": 1.11}, "ground_state": {"method": "r²SCAN+rVV10", "program": "our DFT code", "energy_above_hull_meV_per_atom": 0, "magnetic_order_without_4f_moments": "none"}, "notes_on_the_results": {"notes": ["The bands are r²SCAN's, corrected by a fit to HSE06's own levels at 58 k-points. Near the edges the fit misses a point that is left out of it by about 1 meV, on average.", "The bands have an overlap of 1.11 eV, against an overlap of 1.08 eV in r²SCAN. A narrow gap or an overlap can change much with the method, and these results with it. The 4f electrons of Tb are held in the core. That leaves out their moments, which would scatter the carriers, and their levels, which may lie in the gap and trap them.", "Within 0.3 eV of their top, the valence bands have maxima at Γ (one valley, shared by 3 bands).", "These bands leave out spin–orbit coupling, which our DFT code can't give with the PAW files that we made to hold 4f in the core. It would change the coefficient wherever it splits or moves a band's edge, and may well split the holes', which several bands share. In VASP's r²SCAN, the bands have an overlap of 1.39 eV with it, and an overlap of 1.04 eV without.", "BoltzTraP2 interpolated the bands from 589 k-points that symmetry leaves distinct, and misses further points in and around the overlap by about 3 meV.", "If the real crystal has a gap, even HSE06 may leave it too narrow or closed, since the structure was relaxed without one, which can move the bonds that set it.", "The undoped crystal's own electrons and holes change the coefficient by 10 μV/K or more up to 10²⁰ per cm³ at 300 K, up to 10²¹ at 600 K and up to 10²¹ at 900 K, and the second set's often at heavier doping and lower temperature too. Those values, of which some even have their sign reversed, hang on the overlap, and on giving electrons and holes the same relaxation time.", "The undoped values hang on the overlap, and the coefficient above all on the assumption that electrons and holes have the same relaxation time.", "The highest power factor is sought among the dopings of 10¹⁷ to 10²¹ per cm³ that give the coefficient the carriers' own sign, and leave the Fermi level within 0.5 eV of the overlap. At 300, 600 and 900 K it is still rising at one of those limits. At 300, 600 and 900 K its coefficient is under 100 μV/K in size, so the carriers' own conduction of heat would leave a poor thermoelectric."]}, "run_times": {"this_property": ["Our DFT code, r²SCAN single point, 2 runs (2 atoms): 4 s (5×5×5 k-mesh) and 7 s (15×15×15 k-mesh) on 4 vCPUs (Intel Xeon).", "Our DFT code, r²SCAN single point with band energies, 7 runs (2 atoms, 9×9×9 k-mesh): from 3 s (bands at 10 k-points) to 10 s (bands at 242 k-points) on 4 vCPUs (Intel Xeon), summing to 44 s.", "Gaussian-process model of a hybrid's correction to the bands, 3 runs: 1 to 2 s each on 4 vCPUs (AMD EPYC), summing to 5 s.", "Our DFT code, HSE06 single point with band energies, 2 runs (2 atoms, 5×5×5 k-mesh, light settings): 47 s (bands at 20 k-points) and 51 s (bands at 28 k-points) on 16 vCPUs (AMD EPYC).", "BoltzTraP2, band interpolation and Boltzmann transport (2 atoms, 6 bands, 589 irreducible k-points): 28 s on 4 vCPUs (AMD EPYC).", "BoltzTraP2, band interpolation and search for valleys (2 atoms, 6 bands, 589 irreducible k-points): 33 s on 4 vCPUs (AMD EPYC).", "Together these used 34 vCPU-minutes."]}}